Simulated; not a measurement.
{"formula": "MgMoO4", "space_group": "P2/c", "property": "point defect", "of": {"defect": "Mo on Mg's site"}, "method": {"name": "r²SCAN supercell at one k-point, searched from several starting structures in PBEsol, corrected for its size, and set against HSE06's band edges", "program": "VASP 6.6.1, with our DFT code for the band edges and the permittivity, and pydefect 0.10.1 for the correction", "known_error": "This sort of defect wasn't checked systematically, but donors' levels deeper than 0.1 eV were 0.4 eV from measured ones on average, and anion vacancies' 0.6 eV; formation energies were 0.5 eV off for Schottky and Frenkel pairs, nearly all in halides, and a like calculation of neutral oxygen vacancies was 0.8 eV off."}, "notes": ["Charges from +4 to −2 were calculated, in a supercell of 96 atoms whose images lie 11.0 Å apart. There, at one mean-value k-point, away from Γ, VASP relaxed 28 defect structures with PBEsol, and then, with r²SCAN, the best at each charge that the defect held. A relaxation stops, often at its first step in the second functional, once it is predicted to gain under 4 meV more in the first or 8 meV in the second, and that gain is counted. One that runs out of steps may have up to 50 meV left. The size correction (after Kumagai and Oba) uses a static permittivity of 11.3 to 19.8 by axis.", "The remaining notes are on the crystal's structure and ground state.", "The gap in r²SCAN is typically 20 to 30% too narrow, by our tests."], "caution": "Some of these results are doubtful; see the notes after them.", "structure": {"cell": {"a": 4.691, "b": 5.701, "c": 4.884, "beta": 89.98}, "sites": [["Mg", "2e", 0, 0.177, 0.25], ["Mo", "2f", 0.5, 0.6895, 0.25], ["O", "4g", 0.2438, 0.1217, 0.5975], ["O", "4g", 0.2836, 0.3931, 0.0591]], "relaxed_in": "r²SCAN", "starting_structure": "a calculated one from the Materials Cloud three-dimensional crystals database, as copied in the data set Massive Atomic Diversity"}, "values": {"host_band_gap_eV": 3.95, "stable_charges": null, "transition_levels": [{"charges": "+4/+3", "above_valence_band_eV": null, "below_conduction_band_eV": null}, {"charges": "+3/+2", "above_valence_band_eV": 2.33, "below_conduction_band_eV": 1.62}, {"charges": "+2/+1", "above_valence_band_eV": 2.86, "below_conduction_band_eV": 1.09}, {"charges": "+1/0", "above_valence_band_eV": 3.86, "below_conduction_band_eV": 0.08}], "formation_energy_with_fermi_level_at_valence_band_top_eV": {"+4": null, "+3": -7.33, "+2": -5.0, "+1": -2.15, "0": 1.72}, "formation_energy_with_fermi_level_in_mid_gap_eV": null, "growth_for_these_energies": {"favours_the_defect": "most", "chemical_potentials_from_elements_at_0_K_eV": {"Mo": -1.8, "Mg": -4.05}, "in_equilibrium_with": ["solid MoO₂ from the Materials Project"]}, "opposite_growth": {"chemical_potentials_from_elements_at_0_K_eV": {"Mo": -5.67, "Mg": -4.85}, "in_equilibrium_with": ["O₂ gas at 1000 K and 1 bar", "solid MgO from the Materials Project"], "adds_to_formation_energy_eV": 3.08}, "unpaired_electrons": {"+4": 0, "+3": 1, "+2": 2, "+1": 3, "0": null}}, "ground_state": {"method": "r²SCAN", "program": "our DFT code", "energy_above_hull_meV_per_atom": 6, "magnetic_order": "none"}, "notes_on_the_results": {"notes": ["Aligned by the mean electrostatic potential, HSE06's valence-band top lies 0.74 eV below r²SCAN's, and its conduction-band bottom 0.29 eV above r²SCAN's, whose gap is 2.91 eV with the supercell's settings. Unless it is said below, a deep level stays put while those edges move, so its depth changes by that edge's shift.", "At a charge of 0 the electron has a wide orbital made of the band's own states, so that electron's energy is counted from the conduction-band bottom, and moves with it from r²SCAN to HSE06.", "At a charge of +4, it has 6 O at 1.78 to 2.10 Å, where Mg had 6 O at 2.04 to 2.18 Å. At a charge of +3, with one unpaired electron and 73% of the atoms' spin on one Mo, it has 6 O at 1.80 to 2.12 Å, where Mg had 6 O at 2.04 to 2.18 Å. At a charge of +2, with two unpaired electrons and 71% of the atoms' spin on one Mo, it has 6 O at 1.91 to 2.10 Å, where Mg had 6 O at 2.04 to 2.18 Å. At a charge of +1, with three unpaired electrons and 67% of the atoms' spin on one Mo, it has 6 O at 2.02 to 2.07 Å, where Mg had 6 O at 2.04 to 2.18 Å. At a charge of 0, with four unpaired electrons and 49% of the atoms' spin on one Mo, it has 6 O at 2.01 to 2.05 Å, where Mg had 6 O at 2.04 to 2.18 Å.", "The following capture's numbers are only for information, and aren't settled, since the energy of one of its two charges isn't. At a charge of +4 the defect can capture an electron from the conduction-band bottom, which frees 2.00 eV. The atoms then move, by 1.3 amu^½ Å in mass-weighted distance, and give 0.58 eV to phonons, so the emission peaks at 1.42 eV. Of that relaxation, 0.20 eV is the correction for the cell's size, mostly for the ions' polarisation beyond it. The motion and its forces are only those within the cell. By the forces that set off that motion, the phonons' mean energy is 78 meV, and so the Huang–Rhys factor is 7.5. That makes the band 0.50 eV wide at half its height in the cold, and 0.53 eV at 300 K. The two states' parabolas cross 0.87 eV up, which is the classical barrier to capture without light. Any error in HSE06's gap passes into these energies.", "Where Mo has a partly filled d or f shell, its levels are less sure, since r²SCAN misplaces such a shell. The spin isn't settled, since with two unpaired electrons the charge of 0 lies only about 0.09 eV higher than with four.", "A separate search, for the crystal's doping limits, found this defect lower, with a formation energy at the valence-band top of −9.44 eV at a charge of +4. So which charges are stable isn't settled, nor is any level or energy that this undercuts.", "These numbers aren't settled, and are only for information. The charges that came out stable are +4, +3, +2, +1 and 0. With the Fermi level at the valence-band top, the formation energy came out at −9.27 eV at a charge of +4. Counted from the valence-band top, the runs put the level (+4/+3) at 1.94 eV. In mid-gap the formation energy came out at −1.41 eV.", "With the Fermi level at the valence-band top, the formation energy is 5.76 eV at a charge of −1 and 9.74 eV at −2. By these runs those charges are never stable, and in a larger cell the defect may not keep them.", "O₂ is taken as no richer than at 1000 K and 1 bar, and all else is at 0 K. With the Fermi level less than 2.50 eV above the valence-band top its energy is below zero, so it would form until it had pushed the Fermi level back.", "The size correction reaches 2.3 eV, so the energy at a charge of +4 is less sure. Each charge's spin was chosen at a k-point that splits degenerate levels, and in PBEsol unless another came close there, so a higher one may be the true one. Only the nearest neighbours are listed, so longer bonds may be left out. In such a compound of Mo, HSE06's gap may be too wide as well as too narrow, and the levels' depths err with it. The edges' error also passes into the formation energies of charged states, and of those with a shallow or localised carrier.", "The remaining notes are on the crystal's structure and ground state.", "The crystal lies 6 meV per atom above another structure of this formula, a measured one (COD 2300504) in space group C2/m."]}, "run_times": {"this_property": ["Our DFT code, r²SCAN single point (12 atoms, 72 k-points): 7 s on 4 vCPUs (AMD EPYC).", "Our DFT code, HSE06 single point with band energies (12 atoms, 72 k-points, bands at 5 k-points): 58 s on 16 vCPUs (AMD EPYC).", "Our DFT code, r²SCAN single point with band energies (12 atoms, 160 k-points, bands at 4 k-points): 10 s on 4 vCPUs (AMD EPYC).", "Our DFT code, r²SCAN DFPT Γ-point phonons, permittivity and Born charges with their ground state (12 atoms, 108 k-points, further k-points of its own for the field's response): 21 s on 16 vCPUs (Intel Xeon).", "pydefect, finite-size charge corrections, 29 runs: 2 to 5 s each on 4 vCPUs, summing to 82 s.", "Its runs, timed or not, include those on the perfect crystal, and any on an element, but not those behind its hull of competing phases."]}}